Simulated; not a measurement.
{"formula": "Y2CoIn8", "space_group": "P4/mmm", "property": "a calculation that gave no result", "of": {"calculation": "quasi-harmonic phonons", "settings": {"functional": "r2SCAN", "axes": true}}, "method": {"name": "quasi-harmonic phonons, for the crystal as relaxed in r²SCAN", "program": "dft"}, "caution": "Some of these results are doubtful; see the notes after them.", "structure": {"cell": {"a": 4.566, "c": 12.095}, "sites": [["Y", "2g", 0, 0, 0.3067], ["Co", "1a", 0, 0, 0], ["In", "2e", 0, 0.5, 0.5], ["In", "2h", 0.5, 0.5, 0.3061], ["In", "4i", 0, 0.5, 0.1184]], "relaxed_in": "r²SCAN", "starting_structure": "a calculated one from the Materials Project"}, "ground_state": {"method": "r²SCAN", "program": "dft", "energy_above_hull_meV_per_atom": 0, "magnetic_order": "antiferromagnetic", "kind_of_order_is_decided_in_this_method": false}, "notes_on_the_results": {"notes": ["The expansion isn't settled, since in at least one of its runs a moment ended 0.4 μB from its value in the relaxed crystal, because either the moments are delicate or that run settled in another magnetic state.", "The remaining notes are on the crystal's structure and ground state.", "The magnetic order is undecided, since the lowest states are too close to rank with confidence. Only some starts reach its moments, and DFT often gives such a metal moments that the real one lacks, so this one's may not be real."]}, "run_times": {"this_calculation": ["The learned potential PET-OMat, relaxation, and quasi-harmonic phonons in supercells (11-atom unit cell): 2.4 min on 4 vCPUs (AMD EPYC).", "r²SCAN single point, 20 runs (22 atoms, 120 k-points, spin-polarised): 32 to 65 s each on 16 vCPUs (AMD EPYC), summing to 14 min.", "Together these used 3.8 vCPU-hours."]}}